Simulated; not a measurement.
{"formula": "Li3AlF6", "space_group": "Pna2_1", "property": "spin–orbit splittings at the band edges", "method": {"name": "r²SCAN with spin–orbit coupling", "program": "dft", "known_error": "In our tests on 11 semiconductors with no atom heavier than tellurium, r²SCAN's split-off energies were typically 5% under the measured ones (in Carrier and Wei, arXiv:cond-mat/0403409), while its gaps are usually too narrow, and its spin splittings have had only one test against measurement (Sakano et al., arXiv:1205.3005)."}, "notes": ["The bands, and so the gap, were made self-consistent with spin–orbit coupling, with no atom moved.", "The remaining notes are on the crystal's structure and ground state.", "The gap of a halide in r²SCAN is typically 25 to 35% too narrow, by our tests."], "structure": {"cell": {"a": 9.433, "b": 8.188, "c": 4.853}, "sites": [["Li", "4a", 0.1041, 0.0474, 0], ["Li", "4a", 0.1253, 0.6452, 0.4892], ["Li", "4a", 0.1464, 0.4517, 0.994], ["Al", "4a", 0.1285, 0.2597, 0.496], ["F", "4a", 0.0127, 0.4101, 0.6645], ["F", "4a", 0.0241, 0.257, 0.1847], ["F", "4a", 0.0279, 0.0971, 0.6445], ["F", "4a", 0.2255, 0.4334, 0.356], ["F", "4a", 0.237, 0.2659, 0.8009], ["F", "4a", 0.2458, 0.1173, 0.3221]], "relaxed_in": "r²SCAN", "starting_structure": "a calculated one from the Materials Project"}, "values": {"r²SCAN_gap_without_the_coupling_eV": 9.29, "r²SCAN_gap_with_the_coupling_eV": 9.29, "valence_top_at": "Γ", "conduction_bottom_at": "Γ", "valence_spin_splitting_meV": 0, "valence_spin_splitting_coefficient_α_eV_Å": "under 0.05", "conduction_spin_splitting_meV": 0, "conduction_spin_splitting_coefficient_α_eV_Å": "under 0.05"}, "ground_state": {"method": "r²SCAN", "program": "dft", "energy_above_hull_meV_per_atom": 0, "magnetic_order": "none"}, "notes_on_the_results": {"notes": ["Without the coupling, neither edge is a threefold level that lies clear of the other bands, so no split-off energy is given.", "Spins at the valence edge: the band's two branches lie within 1 meV of each other. Near Γ they have no splitting that is linear in k, or one with a coefficient under 0.05 eV Å. The fit gives about 0.009, which is too small to be resolved here.", "Spins at the conduction edge: the band's two branches lie within 1 meV of each other. Near Γ they have no splitting that is linear in k, or one with a coefficient under 0.05 eV Å."]}, "run_times": {"this_property": ["r²SCAN+SOC single point with band energies (40 atoms, 45 k-points, with a search for the band edges over many further k-points): 2.1 min on 16 vCPUs (AMD EPYC)."]}}